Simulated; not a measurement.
{"material": "Al₀.₅₆₂₅Ga₀.₄₃₇₅As/Ge on Ge(110)", "family": "junctions between semiconductors of different families", "design": {"substrate": "Ge", "face": "110", "first": "Al0.5625Ga0.4375As", "second": "Ge"}, "junction": "Al₀.₅₆₂₅Ga₀.₄₃₇₅As/Ge on Ge(110)", "substrate": "Ge", "face": "110", "method": "VASP. Each layer is strained to the substrate's lattice and relaxed in r²SCAN+rVV10. Its band edges are HSE06's, plus the shift that spin–orbit coupling gives the valence edge in r²SCAN. A superlattice of the two, relaxed in r²SCAN, lines them up. An alloy's conduction edge is the centre of its lowest unfolded valley. Its valence edge comes from the centre of its cell's three top levels, split again by the standard three-band formula, with its parents' calculated splitting under this strain and the cell's own strength of spin–orbit coupling.", "check_against_measurements": {"summary": "Against 14 measured junctions between families, the barrier for holes missed by 0.38 eV on average and by up to 0.75. Ten have germanium or its tin alloy as one side, six of them from one laboratory, and all ten steps came out too large in size. Only two join a III–V to a II–VI, and both came out about 0.2 eV too small. The other two, with silicon and copper chloride, came out 0.6 eV too small, and silicon-rich layers were left out of these rules after that was seen. Ten were measured on (001), where the offset depends on the interface's make-up, and all were calculated on (110). Barriers for electrons missed by 0.34 on average, their changes were no better than predicting none, and the gaps weren't scored.", "properties": {"barrier for holes": {"bar": "missed, with values 0.38 eV off on average against a bar of 0.34, though its error in a change is 0.17 where predicting no change has 0.49", "least_change_taken_as_resolved": "0.65 eV"}}, "failed": {"barrier for electrons": "an error in a change of 0.34 eV, against a bar of 0.17 and 0.33 for predicting no change"}}, "limits": "The atoms are at rest and the interfaces abrupt. Each layer is taken as coherent and uniform, whether or not it could be grown so. This method's gaps are mostly too small, by up to about 0.3 eV in cubic III–V compounds, 0.5 in cubic II–VI ones and 0.9 in ZnO, so it can close a narrow gap that is really open. Real interfaces between families mix and dope each other, which is left out. Against the centre of the top levels in cells of 256 atoms, in r²SCAN without spin–orbit coupling, an alloy's valence edge was mostly within 0.04 eV, but up to 0.12 too low in alloys of very unlike anions, whose highest, partly localised level lay up to 0.18 above it. The small cell also mixes the valleys, so the conduction edge can lie 0.3 eV above the cell's lowest level, and is then uncertain by about 0.1.", "definition": "A barrier is the step in energy that a carrier meets in passing from the first layer into the second, as the mean of the superlattice's two interfaces. For electrons it is the second layer's conduction edge less the first's, and for holes the first layer's valence edge less the second's.", "barriers_eV": {"HSE06": {"electrons": -0.275, "holes": -0.953}, "HSE06 with spin–orbit coupling": {"electrons": -0.275, "holes": -0.95}}, "alignment_as_calculated": "of type I, with both carriers in the second layer, though its smaller barrier is near enough to zero for the method's error to change the type", "first_layer": {"material": "Al0.5625Ga0.4375As", "cell": "one special quasirandom structure of 32 atoms", "unstrained_a_by_Vegards_law_A": 5.659, "mean_strain_in_plane_percent": -0.16, "strain_along_growth_axis_percent": 0.11, "mean_tensile_stress_in_plane_GPa": -0.3, "mean_bond_lengths_A": {"Al–As": 2.448, "Ga–As": 2.449}, "band_gap_eV": {"HSE06": 2.04, "HSE06 with spin–orbit coupling": 1.941}, "HSE06_valleys_above_conduction_edge_eV": {"X": [0.02, 0.02, 0.0], "Δ": [0.1, 0.1, 0.08], "Γ": [0.15], "L": [0.3, 0.3, 0.27, 0.28]}, "splitting_of_top_two_valence_bands_from_its_parents_under_this_strain_eV": 0.013, "small_cells_own_highest_level_above_the_valence_edge_eV": -0.003, "structure_before_relaxing": {"cell_A": [[7.99, 0.0, 0.0], [0.0, 11.3, 0.0], [0.0, 0.0, 8.011]], "symbols": ["Al", "As", "Al", "As", "Al", "As", "Ga", "As", "Al", "As", "Al", "As", "Al", "As", "Al", "As", "Al", "As", "Ga", "As", "Ga", "As", "Ga", "As", "Ga", "As", "Al", "As", "Ga", "As", "Ga", "As"], "positions_A": [[0.0, 0.0, 1.001], [0.0, 1.412, 3.004], [1.998, 2.825, 3.004], [1.998, 4.238, 1.001], [0.0, 0.0, 5.007], [0.0, 1.412, 7.009], [1.998, 2.825, 7.009], [1.998, 4.238, 5.007], [0.0, 5.65, 1.001], [0.0, 7.062, 3.004], [1.998, 8.475, 3.004], [1.998, 9.888, 1.001], [0.0, 5.65, 5.007], [0.0, 7.062, 7.009], [1.998, 8.475, 7.009], [1.998, 9.888, 5.007], [3.995, 0.0, 1.001], [3.995, 1.412, 3.004], [5.993, 2.825, 3.004], [5.993, 4.238, 1.001], [3.995, 0.0, 5.007], [3.995, 1.412, 7.009], [5.993, 2.825, 7.009], [5.993, 4.238, 5.007], [3.995, 5.65, 1.001], [3.995, 7.062, 3.004], [5.993, 8.475, 3.004], [5.993, 9.888, 1.001], [3.995, 5.65, 5.007], [3.995, 7.062, 7.009], [5.993, 8.475, 7.009], [5.993, 9.888, 5.007]]}, "structure_after_relaxing": {"cell_A": [[7.99, 0.0, 0.0], [0.0, 11.3, 0.0], [0.0, 0.0, 8.012]], "symbols": ["Al", "As", "Al", "As", "Al", "As", "Ga", "As", "Al", "As", "Al", "As", "Al", "As", "Al", "As", "Al", "As", "Ga", "As", "Ga", "As", "Ga", "As", "Ga", "As", "Al", "As", "Ga", "As", "Ga", "As"], "positions_A": [[-0.001, 0.003, 1.001], [0.001, 1.413, 3.004], [2.0, 2.827, 3.006], [1.997, 4.236, 1.002], [-0.001, 0.006, 5.008], [-0.0, 1.413, 7.011], [2.0, 2.828, 7.009], [1.996, 4.238, 5.007], [0.0, 5.652, 1.0], [0.0, 7.061, 3.005], [1.998, 8.475, 3.004], [1.998, 9.888, 1.002], [-0.0, 5.653, 5.009], [0.001, 7.062, 7.009], [1.997, 8.479, 7.011], [1.996, 9.887, 5.007], [3.996, -0.001, 1.001], [3.994, 1.41, 3.002], [5.989, 2.825, 3.006], [5.994, 4.236, 1.001], [3.997, 0.003, 5.009], [3.995, 1.41, 7.013], [5.989, 2.827, 7.008], [5.995, 4.237, 5.007], [3.997, 5.646, 1.0], [3.995, 7.06, 3.004], [5.992, 8.472, 3.003], [5.993, 9.887, 1.002], [3.997, 5.646, 5.009], [3.993, 7.061, 7.01], [5.99, 8.474, 7.01], [5.994, 9.886, 5.006]]}}, "second_layer": {"material": "Ge", "cell": "four atoms", "unstrained_a_by_Vegards_law_A": 5.65, "mean_strain_in_plane_percent": 0.0, "strain_along_growth_axis_percent": -0.0, "mean_tensile_stress_in_plane_GPa": -0.1, "mean_bond_lengths_A": {"Ge–Ge": 2.447}, "band_gap_eV": {"HSE06": 0.812, "HSE06 with spin–orbit coupling": 0.716}, "HSE06_valleys_above_conduction_edge_eV": {"L": [-0.0, -0.0, 0.0, 0.0], "Γ": [0.09], "Δ": [0.24, 0.24, 0.24], "X": [0.44, 0.44, 0.44]}, "r2SCAN_splitting_of_top_two_valence_bands_eV": 0.0, "structure_before_relaxing": {"cell_A": [[3.995, 0.0, 0.0], [0.0, 5.65, 0.0], [0.0, 0.0, 3.995]], "symbols": ["Ge", "Ge", "Ge", "Ge"], "positions_A": [[0.0, 0.0, 0.999], [0.0, 1.412, 2.996], [1.998, 2.825, 2.996], [1.998, 4.238, 0.999]]}, "structure_after_relaxing": {"cell_A": [[3.995, 0.0, 0.0], [0.0, 5.65, 0.0], [0.0, 0.0, 3.995]], "symbols": ["Ge", "Ge", "Ge", "Ge"], "positions_A": [[0.0, 0.0, 0.999], [0.0, 1.412, 2.996], [1.998, 2.825, 2.996], [1.998, 4.238, 0.999]]}}, "superlattice_before_relaxing": {"cell_A": [[7.99, 0.0, 0.0], [0.0, 11.3, 0.0], [0.0, 0.0, 32.004]], "symbols": ["Al", "As", "Al", "As", "Al", "As", "Ga", "As", "Al", "As", "Al", "As", "Al", "As", "Al", "As", "Al", "As", "Ga", "As", "Ga", "As", "Ga", "As", "Ga", "As", "Al", "As", "Ga", "As", "Ga", "As", "Al", "As", "Al", "As", "Al", "As", "Ga", "As", "Al", "As", "Al", "As", "Al", "As", "Al", "As", "Al", "As", "Ga", "As", "Ga", "As", "Ga", "As", "Ga", "As", "Al", "As", "Ga", "As", "Ga", "As", "Ge", "Ge", "Ge", "Ge", "Ge", "Ge", "Ge", "Ge", "Ge", "Ge", "Ge", "Ge", "Ge", "Ge", "Ge", "Ge", "Ge", "Ge", "Ge", "Ge", "Ge", "Ge", "Ge", "Ge", "Ge", "Ge", "Ge", "Ge", "Ge", "Ge", "Ge", "Ge", "Ge", "Ge", "Ge", "Ge", "Ge", "Ge", "Ge", "Ge", "Ge", "Ge", "Ge", "Ge", "Ge", "Ge", "Ge", "Ge", "Ge", "Ge", "Ge", "Ge", "Ge", "Ge", "Ge", "Ge", "Ge", "Ge", "Ge", "Ge", "Ge", "Ge", "Ge", "Ge"], "positions_A": [[7.989, 0.003, 1.001], [0.001, 1.413, 3.004], [2.0, 2.827, 3.006], [1.997, 4.236, 1.002], [7.99, 0.006, 5.008], [7.99, 1.413, 7.011], [2.0, 2.828, 7.009], [1.996, 4.238, 5.007], [0.0, 5.652, 1.0], [0.0, 7.061, 3.005], [1.998, 8.475, 3.004], [1.998, 9.888, 1.002], [7.99, 5.653, 5.009], [0.001, 7.062, 7.009], [1.997, 8.479, 7.011], [1.996, 9.887, 5.007], [3.996, 11.299, 1.001], [3.994, 1.41, 3.002], [5.989, 2.825, 3.006], [5.994, 4.236, 1.001], [3.997, 0.003, 5.009], [3.995, 1.41, 7.013], [5.989, 2.827, 7.008], [5.995, 4.237, 5.007], [3.997, 5.646, 1.0], [3.995, 7.06, 3.004], [5.992, 8.472, 3.003], [5.993, 9.887, 1.002], [3.997, 5.646, 5.009], [3.993, 7.061, 7.01], [5.99, 8.474, 7.01], [5.994, 9.886, 5.006], [7.989, 0.003, 9.013], [0.001, 1.413, 11.016], [2.0, 2.827, 11.018], [1.997, 4.236, 9.014], [7.99, 0.006, 13.02], [7.99, 1.413, 15.023], [2.0, 2.828, 15.021], [1.996, 4.238, 13.019], [0.0, 5.652, 9.012], [0.0, 7.061, 11.017], [1.998, 8.475, 11.016], [1.998, 9.888, 9.014], [7.99, 5.653, 13.02], [0.001, 7.062, 15.021], [1.997, 8.479, 15.023], [1.996, 9.887, 13.019], [3.996, 11.299, 9.013], [3.994, 1.41, 11.014], [5.989, 2.825, 11.018], [5.994, 4.236, 9.013], [3.997, 0.003, 13.021], [3.995, 1.41, 15.024], [5.989, 2.827, 15.02], [5.995, 4.237, 13.019], [3.997, 5.646, 9.012], [3.995, 7.06, 11.016], [5.992, 8.472, 11.015], [5.993, 9.887, 9.014], [3.997, 5.646, 13.02], [3.993, 7.061, 15.022], [5.99, 8.474, 15.022], [5.994, 9.886, 13.018], [7.99, 0.0, 17.022], [7.99, 1.412, 19.02], [1.998, 2.825, 19.02], [1.998, 4.238, 17.022], [7.99, 0.0, 21.017], [7.99, 1.412, 23.015], [1.998, 2.825, 23.015], [1.998, 4.238, 21.017], [7.99, 0.0, 25.013], [7.99, 1.412, 27.01], [1.998, 2.825, 27.01], [1.998, 4.238, 25.013], [7.99, 0.0, 29.008], [7.99, 1.412, 31.005], [1.998, 2.825, 31.005], [1.998, 4.238, 29.008], [7.99, 5.65, 17.022], [7.99, 7.062, 19.02], [1.998, 8.475, 19.02], [1.998, 9.888, 17.022], [7.99, 5.65, 21.017], [7.99, 7.062, 23.015], [1.998, 8.475, 23.015], [1.998, 9.888, 21.017], [7.99, 5.65, 25.013], [7.99, 7.062, 27.01], [1.998, 8.475, 27.01], [1.998, 9.888, 25.013], [7.99, 5.65, 29.008], [7.99, 7.062, 31.005], [1.998, 8.475, 31.005], [1.998, 9.888, 29.008], [3.995, 0.0, 17.022], [3.995, 1.412, 19.02], [5.993, 2.825, 19.02], [5.993, 4.238, 17.022], [3.995, 0.0, 21.017], [3.995, 1.412, 23.015], [5.993, 2.825, 23.015], [5.993, 4.238, 21.017], [3.995, 0.0, 25.013], [3.995, 1.412, 27.01], [5.993, 2.825, 27.01], [5.993, 4.238, 25.013], [3.995, 0.0, 29.008], [3.995, 1.412, 31.005], [5.993, 2.825, 31.005], [5.993, 4.238, 29.008], [3.995, 5.65, 17.022], [3.995, 7.062, 19.02], [5.993, 8.475, 19.02], [5.993, 9.888, 17.022], [3.995, 5.65, 21.017], [3.995, 7.062, 23.015], [5.993, 8.475, 23.015], [5.993, 9.888, 21.017], [3.995, 5.65, 25.013], [3.995, 7.062, 27.01], [5.993, 8.475, 27.01], [5.993, 9.888, 25.013], [3.995, 5.65, 29.008], [3.995, 7.062, 31.005], [5.993, 8.475, 31.005], [5.993, 9.888, 29.008]]}, "superlattice_after_relaxing": {"cell_A": [[7.99, 0.0, 0.0], [0.0, 11.3, 0.0], [0.0, 0.0, 32.004]], "symbols": ["Al", "As", "Al", "As", "Al", "As", "Ga", "As", "Al", "As", "Al", "As", "Al", "As", "Al", "As", "Al", "As", "Ga", "As", "Ga", "As", "Ga", "As", "Ga", "As", "Al", "As", "Ga", "As", "Ga", "As", "Al", "As", "Al", "As", "Al", "As", "Ga", "As", "Al", "As", "Al", "As", "Al", "As", "Al", "As", "Al", "As", "Ga", "As", "Ga", "As", "Ga", "As", "Ga", "As", "Al", "As", "Ga", "As", "Ga", "As", "Ge", "Ge", "Ge", "Ge", "Ge", "Ge", "Ge", "Ge", "Ge", "Ge", "Ge", "Ge", "Ge", "Ge", "Ge", "Ge", "Ge", "Ge", "Ge", "Ge", "Ge", "Ge", "Ge", "Ge", "Ge", "Ge", "Ge", "Ge", "Ge", "Ge", "Ge", "Ge", "Ge", "Ge", "Ge", "Ge", "Ge", "Ge", "Ge", "Ge", "Ge", "Ge", "Ge", "Ge", "Ge", "Ge", "Ge", "Ge", "Ge", "Ge", "Ge", "Ge", "Ge", "Ge", "Ge", "Ge", "Ge", "Ge", "Ge", "Ge", "Ge", "Ge", "Ge", "Ge"], "positions_A": [[7.989, -0.04, 1.008], [0.003, 1.332, 3.035], [2.002, 2.74, 3.016], [2.003, 4.185, 1.026], [7.99, -0.072, 5.031], [7.99, 1.337, 7.026], [2.0, 2.754, 7.011], [1.996, 4.162, 5.008], [0.002, 5.607, 1.009], [0.0, 6.979, 3.036], [2.001, 8.383, 3.016], [1.998, 9.832, 1.029], [7.991, 5.575, 5.031], [0.002, 6.987, 7.023], [1.997, 8.404, 7.009], [1.996, 9.811, 5.007], [3.997, 11.256, 1.005], [3.993, 1.325, 3.032], [5.988, 2.739, 3.015], [5.988, 4.188, 1.026], [3.998, -0.074, 5.033], [3.995, 1.336, 7.029], [5.99, 2.752, 7.012], [5.995, 4.161, 5.011], [3.995, 5.626, 0.976], [3.995, 6.975, 3.027], [5.99, 8.381, 3.017], [5.993, 9.83, 1.029], [3.997, 5.57, 5.028], [3.992, 6.987, 7.023], [5.989, 8.399, 7.012], [5.995, 9.811, 5.008], [7.989, -0.073, 9.022], [0.001, 1.337, 11.022], [2.0, 2.748, 11.007], [1.996, 4.163, 9.011], [7.988, -0.082, 13.016], [7.991, 1.369, 14.997], [1.998, 2.804, 15.043], [1.994, 4.155, 12.998], [0.0, 5.578, 9.02], [-0.0, 6.986, 11.022], [1.998, 8.396, 10.999], [1.998, 9.813, 9.006], [7.988, 5.562, 13.013], [-0.006, 7.015, 14.993], [1.997, 8.435, 15.013], [1.995, 9.807, 12.991], [3.997, 11.221, 9.022], [3.993, 1.333, 11.019], [5.988, 2.747, 11.006], [5.995, 4.163, 9.009], [3.999, -0.085, 13.021], [3.994, 1.37, 14.998], [5.992, 2.801, 15.043], [5.996, 4.151, 12.999], [3.997, 5.571, 9.02], [3.995, 6.986, 11.021], [5.992, 8.394, 11.004], [5.993, 9.813, 9.011], [3.998, 5.556, 13.014], [4.0, 7.016, 14.992], [5.991, 8.456, 15.044], [5.996, 9.804, 12.996], [7.995, 0.024, 17.053], [7.989, 1.502, 19.006], [1.998, 2.914, 19.02], [1.999, 4.265, 16.987], [7.99, 0.079, 21.002], [7.99, 1.491, 23.003], [1.998, 2.904, 23.017], [1.998, 4.316, 21.019], [7.99, 0.081, 25.002], [7.99, 1.492, 27.0], [1.997, 2.906, 27.018], [1.997, 4.316, 25.016], [7.99, 0.098, 29.005], [7.99, 1.438, 31.046], [1.998, 2.847, 30.963], [1.995, 4.332, 29.014], [7.99, 5.673, 17.052], [7.993, 7.154, 19.006], [1.998, 8.572, 19.017], [1.999, 9.911, 16.977], [7.991, 5.73, 21.002], [7.991, 7.141, 23.003], [1.998, 8.555, 23.018], [1.998, 9.966, 21.021], [7.99, 5.73, 25.002], [7.99, 7.144, 26.998], [1.997, 8.558, 27.018], [1.998, 9.967, 25.016], [7.99, 5.748, 29.0], [7.989, 7.082, 31.044], [1.993, 8.496, 30.963], [1.998, 9.984, 29.014], [3.991, 0.025, 17.052], [3.997, 1.503, 19.005], [5.993, 2.916, 19.021], [5.992, 4.264, 16.987], [3.995, 0.079, 21.002], [3.995, 1.491, 23.002], [5.993, 2.905, 23.017], [5.993, 4.318, 21.021], [3.995, 0.081, 25.002], [3.995, 1.493, 26.999], [5.993, 2.906, 27.019], [5.993, 4.316, 25.017], [3.995, 0.099, 29.004], [3.995, 1.438, 31.045], [5.992, 2.848, 30.966], [5.995, 4.332, 29.016], [3.996, 5.675, 17.05], [3.993, 7.155, 19.006], [5.993, 8.565, 19.018], [5.992, 9.919, 16.988], [3.995, 5.73, 21.002], [3.995, 7.141, 23.003], [5.993, 8.554, 23.017], [5.993, 9.966, 21.019], [3.995, 5.73, 25.003], [3.995, 7.144, 27.0], [5.992, 8.557, 27.017], [5.992, 9.967, 25.015], [3.995, 5.741, 28.999], [3.996, 7.092, 31.033], [5.997, 8.496, 30.962], [5.991, 9.984, 29.013]]}, "run_times": ["r²SCAN+rVV10 relaxation of a strained layer in VASP, 2 runs (4 to 32 atoms): 65 to 642 s each on 16 vCPUs (AMD EPYC, Intel Xeon).", "r²SCAN and HSE06 levels of a strained layer in VASP, 2 runs (4 to 32 atoms): 246 to 1,184 s each on 16 vCPUs (AMD EPYC, Intel Xeon).", "r²SCAN levels of a strained layer, without and with spin–orbit coupling, in VASP, 2 runs (4 to 32 atoms): 62 to 316 s each on 16 vCPUs (AMD EPYC, Intel Xeon).", "r²SCAN relaxation of the superlattice in VASP (128 atoms): 3,569 s on 60 vCPUs (AMD EPYC)."]}